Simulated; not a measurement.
{"formula": "La3SbS6", "space_group": "Cmc2_1", "property": "infrared spectrum", "method": {"name": "r²SCAN+rVV10, from the harmonic vibrations at Γ and the Born charges, with the response to a field in r²SCAN", "program": "dft", "known_error": "In our tests of r²SCAN on 200 measured infrared and Raman lines of 41 crystals, half of the frequencies were within 1.6% and nine in ten within 7%, soft ones worst, but no intensity was compared with a measurement."}, "notes": ["By symmetry, the optical modes are 13A2, seen in Raman spectra alone; and 16A1 + 12B1 + 16B2, seen in both Raman and infrared spectra.", "Only a few kinds of bond are examined in naming a mode's motion, so it may also stretch others.", "The lines are at their harmonic, transverse frequencies, and a negative one is imaginary. Stability away from Γ wasn't calculated. Intensities are areas, averaged over directions and for a mole of the formula as it's written. A relative one has the largest as 100, and is null where symmetry forbids the line. Brackets give the direction of the field that is absorbed. Only the main shares of the kinetic energy are given.", "The values leave out spin–orbit coupling.", "The remaining notes are on the crystal's structure and ground state.", "The gap in r²SCAN+rVV10 is typically 20 to 30% too narrow, by our tests."], "caution": "Some of these results are doubtful; see the notes after them.", "values": {"infrared_active_lines": 44, "strongest_line_cm-1": null, "as_calculated_for_the_unstable_structure": {"strongest_line_cm-1": 121, "its_intensity_km_per_mol": 528, "total_intensity_km_per_mol": 5846, "highest_polar_longitudinal_frequency_cm-1": 340, "lines": [{"frequency_cm-1": -41, "symmetry": "A2", "relative_intensity": null, "raman_active": true, "kinetic_energy": "Sb 61%, S 34%"}, {"frequency_cm-1": 46, "symmetry": "B1 (∥ a)", "relative_intensity": 0, "raman_active": true, "kinetic_energy": "Sb 55%, S 26%, La 19%"}, {"frequency_cm-1": 65, "symmetry": "B1 (∥ a)", "relative_intensity": 0, "raman_active": true, "kinetic_energy": "La 86%"}, {"frequency_cm-1": 66, "symmetry": "A1 (∥ c)", "relative_intensity": 24, "raman_active": true, "kinetic_energy": "La 49%, Sb 35%, S 16%"}, {"frequency_cm-1": 67, "symmetry": "A2", "relative_intensity": null, "raman_active": true, "kinetic_energy": "La 78%, S 20%"}, {"frequency_cm-1": 69, "symmetry": "B2 (∥ b)", "relative_intensity": 6, "raman_active": true, "kinetic_energy": "Sb 56%, La 35%"}, {"frequency_cm-1": 76, "symmetry": "A1 (∥ c)", "relative_intensity": 15, "raman_active": true, "kinetic_energy": "Sb 47%, La 33%, S 20%"}, {"frequency_cm-1": 80, "symmetry": "B2 (∥ b)", "relative_intensity": 0, "raman_active": true, "kinetic_energy": "La 82%, S 18%"}, {"frequency_cm-1": 81, "symmetry": "A2", "relative_intensity": null, "raman_active": true, "kinetic_energy": "La 88%"}, {"frequency_cm-1": 82, "symmetry": "A1 (∥ c)", "relative_intensity": 0, "raman_active": true, "kinetic_energy": "La 89%"}, {"frequency_cm-1": 87, "symmetry": "A1 (∥ c)", "relative_intensity": 26, "raman_active": true, "kinetic_energy": "Sb 42%, La 39%, S 19%"}, {"frequency_cm-1": 89, "symmetry": "B2 (∥ b)", "relative_intensity": 0, "raman_active": true, "kinetic_energy": "Sb 47%, La 38%"}, {"frequency_cm-1": 89, "symmetry": "B1 (∥ a)", "relative_intensity": 2, "raman_active": true, "kinetic_energy": "La 81%, S 16%"}, {"frequency_cm-1": 99, "symmetry": "B2 (∥ b)", "relative_intensity": 5, "raman_active": true, "kinetic_energy": "La 59%, Sb 30%"}, {"frequency_cm-1": 99, "symmetry": "A2", "relative_intensity": null, "raman_active": true, "kinetic_energy": "La 91%"}, {"frequency_cm-1": 101, "symmetry": "A2", "relative_intensity": null, "raman_active": true, "kinetic_energy": "La 84%"}, {"frequency_cm-1": 121, "symmetry": "B2 (∥ b)", "relative_intensity": 18, "raman_active": true, "kinetic_energy": "S 74%, La 24%"}, {"frequency_cm-1": 121, "symmetry": "A1 (∥ c)", "relative_intensity": 100, "raman_active": true, "kinetic_energy": "S 64%, La 32%"}, {"frequency_cm-1": 123, "symmetry": "B2 (∥ b)", "relative_intensity": 4, "raman_active": true, "kinetic_energy": "La 74%, S 19%"}, {"frequency_cm-1": 131, "symmetry": "A1 (∥ c)", "relative_intensity": 57, "raman_active": true, "kinetic_energy": "La 57%, S 29%"}, {"frequency_cm-1": 134, "symmetry": "B1 (∥ a)", "relative_intensity": 2, "raman_active": true, "kinetic_energy": "La 75%, S 25%"}, {"frequency_cm-1": 147, "symmetry": "A1 (∥ c)", "relative_intensity": 0, "raman_active": true, "kinetic_energy": "La 53%, S 36%"}, {"frequency_cm-1": 147, "symmetry": "B1 (∥ a)", "relative_intensity": 32, "raman_active": true, "kinetic_energy": "S 86%", "motion": "turns SbS₄ groups"}, {"frequency_cm-1": 152, "symmetry": "A2", "relative_intensity": null, "raman_active": true, "kinetic_energy": "S 90%", "motion": "turns SbS₄ groups"}, {"frequency_cm-1": 161, "symmetry": "B2 (∥ b)", "relative_intensity": 2, "raman_active": true, "kinetic_energy": "La 73%, S 19%"}, {"frequency_cm-1": 171, "symmetry": "A2", "relative_intensity": null, "raman_active": true, "kinetic_energy": "S 90%", "motion": "stretches La–S"}, {"frequency_cm-1": 174, "symmetry": "A2", "relative_intensity": null, "raman_active": true, "kinetic_energy": "S 80%", "motion": "stretches La–S"}, {"frequency_cm-1": 175, "symmetry": "A1 (∥ c)", "relative_intensity": 15, "raman_active": true, "kinetic_energy": "S 71%, La 27%", "motion": "stretches La–S"}, {"frequency_cm-1": 175, "symmetry": "B1 (∥ a)", "relative_intensity": 5, "raman_active": true, "kinetic_energy": "S 86%", "motion": "stretches La–S"}, {"frequency_cm-1": 180, "symmetry": "B2 (∥ b)", "relative_intensity": 94, "raman_active": true, "kinetic_energy": "S 83%", "motion": "stretches La–S"}, {"frequency_cm-1": 181, "symmetry": "A1 (∥ c)", "relative_intensity": 1, "raman_active": true, "kinetic_energy": "S 85%", "motion": "turns SbS₄ groups"}, {"frequency_cm-1": 184, "symmetry": "B1 (∥ a)", "relative_intensity": 33, "raman_active": true, "kinetic_energy": "S 95%", "motion": "stretches La–S"}, {"frequency_cm-1": 185, "symmetry": "B1 (∥ a)", "relative_intensity": 73, "raman_active": true, "kinetic_energy": "S 85%", "motion": "stretches La–S"}, {"frequency_cm-1": 194, "symmetry": "A1 (∥ c)", "relative_intensity": 75, "raman_active": true, "kinetic_energy": "S 86%", "motion": "stretches La–S"}, {"frequency_cm-1": 196, "symmetry": "B2 (∥ b)", "relative_intensity": 91, "raman_active": true, "kinetic_energy": "S 81%"}, {"frequency_cm-1": 199, "symmetry": "A2", "relative_intensity": null, "raman_active": true, "kinetic_energy": "S 89%", "motion": "stretches La–S"}, {"frequency_cm-1": 206, "symmetry": "A2", "relative_intensity": null, "raman_active": true, "kinetic_energy": "S 94%", "motion": "stretches La–S"}, {"frequency_cm-1": 208, "symmetry": "B1 (∥ a)", "relative_intensity": 63, "raman_active": true, "kinetic_energy": "S 81%, La 19%", "motion": "stretches La–S"}, {"frequency_cm-1": 212, "symmetry": "A1 (∥ c)", "relative_intensity": 4, "raman_active": true, "kinetic_energy": "S 85%"}, {"frequency_cm-1": 214, "symmetry": "B1 (∥ a)", "relative_intensity": 20, "raman_active": true, "kinetic_energy": "S 86%", "motion": "stretches La–S"}, {"frequency_cm-1": 215, "symmetry": "B2 (∥ b)", "relative_intensity": 65, "raman_active": true, "kinetic_energy": "S 80%", "motion": "stretches La–S"}, {"frequency_cm-1": 217, "symmetry": "A2", "relative_intensity": null, "raman_active": true, "kinetic_energy": "S 93%", "motion": "stretches La–S"}, {"frequency_cm-1": 221, "symmetry": "A1 (∥ c)", "relative_intensity": 78, "raman_active": true, "kinetic_energy": "S 89%", "motion": "stretches La–S"}, {"frequency_cm-1": 223, "symmetry": "A1 (∥ c)", "relative_intensity": 44, "raman_active": true, "kinetic_energy": "S 84%", "motion": "stretches La–S"}, {"frequency_cm-1": 225, "symmetry": "B2 (∥ b)", "relative_intensity": 0, "raman_active": true, "kinetic_energy": "S 91%", "motion": "stretches La–S"}, {"frequency_cm-1": 233, "symmetry": "B2 (∥ b)", "relative_intensity": 8, "raman_active": true, "kinetic_energy": "S 91%", "motion": "stretches La–S"}, {"frequency_cm-1": 245, "symmetry": "A1 (∥ c)", "relative_intensity": 0, "raman_active": true, "kinetic_energy": "S 93%", "motion": "stretches La–S"}, {"frequency_cm-1": 256, "symmetry": "B1 (∥ a)", "relative_intensity": 3, "raman_active": true, "kinetic_energy": "S 88%", "motion": "stretches La–S"}, {"frequency_cm-1": 257, "symmetry": "B2 (∥ b)", "relative_intensity": 0, "raman_active": true, "kinetic_energy": "S 97%", "motion": "stretches La–S"}, {"frequency_cm-1": 264, "symmetry": "B2 (∥ b)", "relative_intensity": 0, "raman_active": true, "kinetic_energy": "S 96%", "motion": "stretches La–S"}, {"frequency_cm-1": 268, "symmetry": "A2", "relative_intensity": null, "raman_active": true, "kinetic_energy": "S 95%", "motion": "stretches La–S"}, {"frequency_cm-1": 286, "symmetry": "A1 (∥ c)", "relative_intensity": 18, "raman_active": true, "kinetic_energy": "S 96%", "motion": "stretches La–S"}, {"frequency_cm-1": 290, "symmetry": "B2 (∥ b)", "relative_intensity": 9, "raman_active": true, "kinetic_energy": "S 97%", "motion": "stretches La–S"}, {"frequency_cm-1": 291, "symmetry": "B1 (∥ a)", "relative_intensity": 67, "raman_active": true, "kinetic_energy": "S 87%", "motion": "stretches Sb–S antisymmetrically"}, {"frequency_cm-1": 303, "symmetry": "A2", "relative_intensity": null, "raman_active": true, "kinetic_energy": "S 85%", "motion": "stretches Sb–S antisymmetrically"}, {"frequency_cm-1": 318, "symmetry": "B2 (∥ b)", "relative_intensity": 45, "raman_active": true, "kinetic_energy": "S 92%", "motion": "stretches Sb–S"}, {"frequency_cm-1": 321, "symmetry": "A1 (∥ c)", "relative_intensity": 0, "raman_active": true, "kinetic_energy": "S 89%", "motion": "stretches Sb–S"}]}}, "structure": {"cell": {"a": 11.065, "b": 13.846, "c": 7.078}, "sites": [["La", "4a", 0, 0.0998, 0], ["La", "8b", 0.186, 0.3979, 0.0814], ["Sb", "4a", 0, 0.326, 0.6091], ["S", "4a", 0, 0.2699, 0.2306], ["S", "4a", 0, 0.4849, 0.8358], ["S", "8b", 0.162, 0.2412, 0.7846], ["S", "8b", 0.1638, 0.024, 0.2892]], "relaxed_in": "r²SCAN+rVV10", "starting_structure": "a calculated one from the Alexandria database"}, "ground_state": {"method": "r²SCAN+rVV10", "program": "dft", "energy_above_hull_meV_per_atom": 49, "magnetic_order": "none"}, "notes_on_the_results": {"notes": ["The second strongest line, at 180 cm⁻¹, is 94% as strong as the strongest, so a small error could make them change places. No line or strength counts as a value, since the structure is unstable.", "The Born charges, as means over directions and each element's atoms, are 4.08 for La, 3.93 for Sb and −2.70 for S. A line's dipole needn't follow from the mean Born charges, since their principal values run from 3.33 to 4.87 for La, from 2.38 to 5.92 for Sb and from −4.78 to −1.43 for S.", "An imaginary frequency means that in r²SCAN+rVV10 the crystal would distort along that vibration. Moving the atoms along the vibration at 41i cm⁻¹ would lower the space group to P2_1."]}, "run_times": {"this_property": ["r²SCAN+rVV10 finite-difference Γ-point phonons with their ground state (20 atoms, 32 k-points): 7.8 min on 16 vCPUs (Intel Xeon).", "r²SCAN DFPT permittivity and Born charges with their ground state (20 atoms, 32 k-points, further k-points of its own for the field's response): 2.0 min on 4 vCPUs (Intel Xeon Platinum 8488C).", "Together these used 2.2 vCPU-hours."]}}